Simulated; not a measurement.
{"formula": "CsVO(PO4)", "space_group": "P2_12_12_1", "property": "effective masses", "method": {"name": "r²SCAN+U without spin–orbit coupling or phonons, as the bare bands' conductivity masses, averaged over each edge's carriers at 300 K", "program": "The DFT code and BoltzTraP2 26.3.1"}, "notes": ["A carrier's mass is the harmonic mean over directions.", "The distance to the next band is the least at one k-point, among the states within 0.1 eV of the edge.", "A density-of-states mass is that of one band with both spins which would hold as many carriers.", "The moments are held in their order, which a real crystal may have lost at 300 K. Another order, even of nearly the same energy, can halve or double a heavy mass.", "Values are capped at 50 mₑ. A heavier mass is only rough, and the interpolation's noise can make it far too light.", "These masses can depend strongly on the U, and with the same U two codes differed by a quarter in one of our tests. Real carriers in such a crystal may hop as small polarons, which are left out.", "Coordinates of k are in the reciprocal axes of the conventional cell.", "The remaining notes are on the crystal's structure and ground state.", "r²SCAN+U can choose the wrong magnetic order, or give one to a crystal that really has none.", "A U can give moments to a compound with one d electron that really has none, as it does the metal SrVO₃, and VO₂, whose ions really pair."], "caution": "Some of these results are doubtful; see the notes after them.", "values": {"electron_mass_mₑ": 21, "electron_masses_by_direction_mₑ": {"along c": 12, "along a": 26, "along b": 48}, "electron_density_of_states_mass_mₑ": 7.7, "effective_density_of_conduction_states_at_300_K_per_cm3": 5.4e+20, "conduction_bottom_at": "Γ", "distance_to_the_next_conduction_band_of_its_spin_eV": 0.0, "distance_to_the_conduction_bottom_of_the_other_spin_eV": 0.69, "hole_mass_mₑ": 49, "hole_masses_by_direction_mₑ": {"along b": 32, "along c": 47, "along a": "over 50"}, "hole_density_of_states_mass_mₑ": 17, "effective_density_of_valence_states_at_300_K_per_cm3": 1.7e+21, "valence_top_at": "near k = (0.21, 0, 0.21)", "distance_to_the_next_valence_band_of_its_spin_eV": 0.0, "distance_to_the_valence_top_of_the_other_spin_eV": 1.73}, "structure": {"cell": {"a": 7.391, "b": 7.702, "c": 9.758}, "sites": [["Cs", "4a", 0.1311, 0.1357, 0.336], ["V", "4a", 0.1113, 0.5691, 0.5399], ["P", "4a", 0.1579, 0.3647, 0.8446], ["O", "4a", 0.0129, 0.7529, 0.6586], ["O", "4a", 0.0507, 0.9588, 0.0257], ["O", "4a", 0.1557, 0.5062, 0.9587], ["O", "4a", 0.1739, 0.7409, 0.3934], ["O", "4a", 0.1922, 0.4442, 0.7041]], "relaxed_in": "r²SCAN+U (U = 1 eV on V)", "starting_structure": "a measured one from the Crystallography Open Database"}, "ground_state": {"method": "r²SCAN+U", "program": "dft", "energy_above_hull_meV_per_atom": 0, "magnetic_order": "ferromagnetic", "kind_of_order_is_decided_in_this_method": false}, "notes_on_the_results": {"notes": ["The valence band comes within 0.02 eV of its top at Γ too.", "Holes, whose edge lies at a point near k = (0.21, 0, 0.21): 31.7 mₑ along b, 47.4 along c and 110 along a, with a harmonic mean of 48.8. Their band comes within 0.02 eV of that edge at Γ, where the gap counts as direct. Their density-of-states mass, that of one band with both spins which would hold as many carriers as all their valleys do, is 16.5 mₑ. At the edge's own wavevector, the next band of its spin lies 0.02 eV lower. Among the states within 0.1 eV of the edge, that vertical distance falls to zero. The other spin's edge lies about 1.73 eV lower.", "The remaining notes are on the crystal's structure and ground state.", "The magnetic order is undecided, since the lowest states are too close to rank with confidence.", "The gap depends on the order: in r²SCAN+U and on the same k-points, another state, with opposed spins and no net moment, has a gap that is 0.07 eV wider."], "on_the_method": {"known_error": "We have no test on magnets or on bands as narrow as its electrons' and holes', whose masses depend strongly on the functional and the U, and whose real carriers often hop as small polarons."}}, "run_times": {"this_property": ["r²SCAN+U single point with band energies, 6 runs (32 atoms, 72 k-points, spin-polarised): from 42 s (bands at 1 k-point) to 4.5 min (bands at 320 k-points) on 16 vCPUs (AMD EPYC), summing to 13 min.", "BoltzTraP2, band interpolation and Boltzmann transport (32 atoms, 12 bands, 116 irreducible k-points): 7 s on 4 vCPUs (AMD EPYC).", "Together these used 3.4 vCPU-hours."]}}